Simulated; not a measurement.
{"material": "amorphous HfAl₂O₅", "defect": "Sn in place of Hf", "method": "These results are calculated by density functional theory, in the hybrid HSE06 unless a key names another functional. The film is modelled by 6 periodic cells, with no surface, which were chosen from 8 for a low energy and a wide gap. First the learned potential PET-MAD-S 1.6 quenched them from the melt at about 70 K/ps, with springs to keep hot anions from pairing. r²SCAN then aged each by keeping whichever of over 100 local disturbances lowered it, and r²SCAN+rVV10 relaxed it to zero stress. Plain r²SCAN then relaxed its atoms once more. Each site is a random Hf atom of a cell. The film only relaxes about the defect, and isn't melted or annealed with it, so an impurity that was there during growth may be bonded otherwise. Our plane-wave PAW DFT code relaxed each charge at fixed volume and spin, first in r²SCAN (500 eV) from distorted starts and from the neighbouring charges' structures, and then in HSE06 (450 eV) from the best of those, at the k-point (¼, ¼, ¼), with Γ too for the band edges. Spin–orbit coupling and zero-point motion are left out. Charged cells have Kumagai and Oba's correction, and vertical levels that of Gake et al., both in our own code, with the film's dielectric constants from perturbation theory in r²SCAN, at Γ in one to three of its cells.", "known_error": "In our tests, mostly on vacancies, H and main-group guests in oxides and nitrides, a site's thermodynamic level in HSE06 moved by 0.05 eV in VASP at the same structures (root mean square), by 0.2 in a cell four times as large, and by 0.2 with 60% more starts, which moved a mean of six sites by 0.1. Most hardly moved, and a few by 1 eV or more. Those starts moved HSE06's vertical levels by 0.4 eV, and formation energies in both HSE06 and r²SCAN by 0.2, apart from two sites in Si₃N₄. Where we compared them, HSE06's gaps of such cells lay from about 1.5 eV under measured ones (SiO₂ and AlN) to about 1 over (Nb₂O₅), so whether a level near an edge is in a real film's gap isn't settled.", "check_against_measurements": "In HSE06, eleven vertical levels in amorphous oxides were 0.9 eV from measured absorption, photoemission and detrapping energies (root mean square), which misses our bar of 0.6, though an absorption also has the attraction that these leave out. The error in a change was 1.2 eV, against 2.1 for predicting none. HSE06's thermodynamic levels in two silicate glasses failed against redox potentials in melts: under 80% of pairs were in order, and changes were worse than predicting none. A melt compensates each charge and these cells don't, and the errors follow the defect's charge, by about 1 eV for each unit.", "definitions": "A level is the Fermi level at which two relaxed charges are equal in energy, whatever barrier lies between them. A vertical level keeps the atoms of its first charge, and has no attraction between electron and hole. Each method's edges are its own highest filled and lowest empty levels of the same cell with nothing added. They can be tail states, and they and the film's own traps can lie on the miscoordinated atoms that a fast quench leaves. U is the level at which a charge gains an electron less that at which it loses one. It is given only at sites where every carrier is on or beside the defect, and the spin on the Sn changes in both steps with no bond between anions made or broken, so its mean needn't be the difference of the mean levels. A carrier counts as spread if under about half of it lies in a sphere of 15 atoms' volume. So small a cell can't hold a shallow, hydrogen-like state. A state with no unpaired electron is spin-restricted. Each method has its own state of each charge, which is the lowest that it found, except that one with a spread carrier has to be 0.7 eV lower to count, and one with a carrier trapped elsewhere 0.5 eV. Charges that weren't tried can be lower, as the film itself can trap further carriers. A bond is any contact within 0.45 Å of the covalent radii's sum that no third atom bridges at over 80°. Formation energies have the Fermi level at the method's own valence edge, and exchange atoms with grey Sn and hcp Hf. They leave out what the glass itself gained, where undoing the defect shows a gain. If the Sn held all the change, its formal valence would be the charge plus 4. An atom's spin or share is that in its Voronoi cell.", "charges_tried": ["+1", "0", "−1", "−2"], "site": "4 of 6", "place_angstrom": [7.44, 9.19, 4.22], "bonds_of_the_Hf_that_was_there_in_r2scan": "O at 2.03, O at 2.09, O at 2.12, O at 2.14, O at 2.15, O at 2.27, O at 2.38 Å", "the_host_cells_atoms_by_number_of_bonds_in_r2scan": {"Al": {"4": 11, "5": 14, "6": 3}, "Hf": {"5": 1, "6": 5, "7": 7, "8": 1}, "O": {"3": 56, "4": 14}}, "structure_before_relaxing_made_from_the_r2scan_host": {"lattice_angstrom": [[10.934, -0.14, -0.253], [-0.141, 10.723, 0.307], [-0.256, 0.307, 10.741]], "positions_angstrom": {"Al1": [0.9, 2.64, 5.91], "Al2": [6.84, 1.38, 4.79], "Al3": [3.0, 7.56, 7.32], "Al4": [10.13, 5.94, 3.9], "Al5": [8.46, 6.09, 8.1], "Al6": [3.9, 10.09, 0.85], "Al7": [1.89, 6.0, 2.63], "Al8": [7.35, 5.9, 5.12], "Al9": [3.39, 3.3, 1.44], "Al10": [8.33, 7.01, 1.86], "Al11": [2.04, 9.38, 3.43], "Al12": [5.08, 3.22, 9.23], "Al13": [4.95, 5.26, 10.71], "Al14": [5.94, 6.22, 2.27], "Al15": [8.97, 0.22, 1.01], "Al16": [9.82, 8.04, 5.86], "Al17": [10.55, 1.04, 7.69], "Al18": [1.89, 9.73, 9.58], "Al19": [10.2, 8.96, 8.16], "Al20": [4.28, 7.53, 0.59], "Al21": [4.8, 0.83, 2.6], "Al22": [3.01, 4.69, 5.43], "Al23": [5.06, 3.91, 3.64], "Al24": [5.84, 6.25, 7.98], "Al25": [6.7, 0.94, -0.03], "Al26": [0.56, 5.75, 6.93], "Al27": [4.24, 2.04, 6.36], "Al28": [8.37, 3.32, 3.87], "Hf29": [4.0, 7.22, 4.4], "Hf30": [5.2, 9.39, 6.72], "Hf31": [0.33, 3.38, 2.32], "Hf32": [2.12, 2.41, 9.11], "Hf33": [7.44, 0.82, 7.65], "Hf34": [1.56, 6.05, 10.22], "Hf35": [10.25, 0.5, 3.95], "Hf36": [8.27, 3.82, 0.59], "Hf37": [10.69, 8.16, 0.79], "Hf38": [6.69, 8.68, 10.14], "Hf39": [0.94, 0.61, 0.81], "Hf40": [10.09, 3.58, 8.93], "Hf41": [1.86, 10.45, 6.56], "O42": [3.47, 10.21, 2.67], "O43": [1.66, 6.58, 8.1], "O44": [9.22, 10.41, 8.23], "O45": [0.13, 1.85, 9.86], "O46": [1.21, 11.11, 8.51], "O47": [4.93, 4.64, 1.82], "O48": [6.63, 3.05, 3.89], "O49": [6.11, 0.31, 3.58], "O50": [8.25, 7.4, 5.01], "O51": [1.39, 4.44, 6.02], "O52": [7.1, 5.65, 6.84], "O53": [1.16, 10.37, 4.58], "O54": [1.91, 2.19, 1.54], "O55": [6.97, 10.4, 6.09], "O56": [7.01, 7.81, 2.64], "O57": [2.44, 1.8, 5.98], "O58": [3.19, 5.27, 3.77], "O59": [5.22, 0.73, 0.87], "O60": [6.11, 3.84, 10.69], "O61": [9.22, 3.45, 2.39], "O62": [10.06, 10.07, 0.39], "O63": [6.19, 1.78, 9.06], "O64": [8.75, 7.68, 0.3], "O65": [9.27, 7.61, 7.56], "O66": [0.29, 8.8, 9.83], "O67": [1.02, 6.71, 1.07], "O68": [3.43, 6.35, 10.47], "O69": [-0.01, 1.0, 6.14], "O70": [8.74, 4.92, 4.53], "O71": [2.76, 9.15, 8.17], "O72": [6.19, 1.91, 6.39], "O73": [0.29, 9.06, 6.97], "O74": [4.41, 7.23, 2.35], "O75": [7.53, 10.19, 0.2], "O76": [0.53, 2.8, 7.7], "O77": [6.3, 9.81, 8.47], "O78": [2.5, 0.6, 10.35], "O79": [4.18, 0.24, 6.24], "O80": [8.42, 4.79, 9.39], "O81": [3.49, 6.19, 6.14], "O82": [5.21, 9.02, 0.2], "O83": [3.61, 3.36, 10.44], "O84": [7.11, 7.07, 8.9], "O85": [5.04, 4.98, 8.83], "O86": [10.49, 1.15, 1.88], "O87": [10.36, 3.62, 0.23], "O88": [-0.1, 6.77, 5.61], "O89": [3.15, 8.67, 5.77], "O90": [0.32, 2.59, 4.22], "O91": [8.98, 2.14, 7.96], "O92": [8.61, 1.71, 4.59], "O93": [10.08, 5.15, 7.61], "O94": [7.62, 5.42, 1.79], "O95": [0.99, 9.52, 2.05], "O96": [8.11, 1.76, 0.65], "O97": [5.64, 8.34, 5.02], "O98": [4.2, 2.47, 2.83], "O99": [4.32, 3.54, 5.32], "O100": [2.15, 4.62, 1.44], "O101": [9.31, 9.54, 5.07], "O102": [4.77, 7.62, 7.74], "O103": [9.88, 7.18, 2.62], "O104": [5.92, 6.62, 0.36], "O105": [5.86, 5.68, 4.08], "O106": [2.15, 7.62, 3.52], "O107": [1.23, 4.25, 9.55], "O108": [3.85, 2.57, 8.04], "O109": [8.52, 10.3, 2.91], "O110": [0.46, 5.19, 3.32], "O111": [2.63, 8.92, 11.02], "Sn112": [7.44, 9.19, 4.22]}}, "gap_in_hse06_ev": 5.54, "gap_in_r2scan_ev": 4.41, "levels": [{"charges": "+1/0", "above_valence_edge_in_hse06_ev": 0.91, "below_conduction_edge_in_hse06_ev": 4.63, "above_valence_edge_in_r2scan_ev": 0.21, "notes_on_hse06": ["Here a carrier lies mainly on the film's atoms beyond the defect's first neighbours at charge +1, in a trap that the film has anyway or that the defect made."]}, {"charges": "0/−1", "above_valence_edge_in_hse06_ev": 4.41, "below_conduction_edge_in_hse06_ev": 1.12, "above_valence_edge_in_r2scan_ev": 3.56}, {"charges": "−1/−2", "above_valence_edge_in_hse06_ev": 3.73, "below_conduction_edge_in_hse06_ev": 1.8, "above_valence_edge_in_r2scan_ev": 2.88}, {"charges": "0/−2", "above_valence_edge_in_hse06_ev": 4.07, "below_conduction_edge_in_hse06_ev": 1.46, "above_valence_edge_in_r2scan_ev": 3.22}], "vertical_levels": [{"from_charge": "−1", "to_charge": "0", "above_valence_edge_in_hse06_ev": 2.62, "below_conduction_edge_in_hse06_ev": 2.92}, {"from_charge": "−1", "to_charge": "−2", "above_valence_edge_in_hse06_ev": 5.4, "below_conduction_edge_in_hse06_ev": 0.13}, {"from_charge": "−2", "to_charge": "−1", "above_valence_edge_in_hse06_ev": 1.85, "below_conduction_edge_in_hse06_ev": 3.68}], "u_by_charge_in_hse06_ev": {"−1": -0.68}, "states_in_hse06": [{"charge": "+1", "unpaired_electrons": 1, "carriers": "some trapped elsewhere in the film", "lowest_of_the_charges_tried_at_fermi_levels": "below 0.91 eV", "formation_energy_in_r2scan_ev": 6.19, "correction_included_in_hse06_ev": 0.03, "bonds_of_the_added_Sn": "O at 2.00, O at 2.02, O at 2.07, O at 2.10, O at 2.21, O at 2.23 Å", "atoms_with_most_spin": [{"atom": "O101", "spin": 0.6, "from_the_added_atom_angstrom": 2.7, "bonds": "Al at 1.74, Hf at 2.05 Å"}, {"atom": "O73", "spin": 0.34, "from_the_added_atom_angstrom": 4.7, "bonds": "Al at 1.80, Al at 1.92, Hf at 2.21 Å"}], "other_minima": [{"uncorrected_energy_over_this_in_hse06_ev": 0.7, "unpaired_electrons": 1}], "unpaired_electrons_tried_in_either_method": [1], "starts": {"HSE06": 3, "r²SCAN": 8}, "largest_force_ev_per_angstrom": 0.03, "relaxed_positions_of_atoms_that_moved_over_0.15_angstrom": {"Al15": [8.93, 0.18, 1.15], "O75": [7.48, 10.14, 0.37], "O101": [9.66, 9.54, 5.22], "O109": [8.6, 10.23, 3.12], "Sn112": [7.22, 9.18, 4.12]}}, {"charge": "0", "unpaired_electrons": 0, "lowest_of_the_charges_tried_at_fermi_levels": "above 0.91 eV and below 4.07 eV", "formation_energy_in_r2scan_ev": 6.41, "bonds_of_the_added_Sn": "O at 2.02, O at 2.06, O at 2.11, O at 2.11, O at 2.11, O at 2.34, O at 2.43 Å", "unpaired_electrons_tried_in_either_method": [0], "starts": {"HSE06": 1, "r²SCAN": 9}, "largest_force_ev_per_angstrom": 0.03}, {"charge": "−1", "unpaired_electrons": 1, "carriers": "on or beside the defect", "formation_energy_in_r2scan_ev": 9.96, "correction_included_in_hse06_ev": 0.23, "bonds_of_the_added_Sn": "O at 2.08, O at 2.12, O at 2.14, O at 2.17, O at 2.28 Å", "atoms_with_most_spin": [{"atom": "Sn112", "spin": 0.45}, {"atom": "O109", "spin": 0.11, "from_the_added_atom_angstrom": 2.1, "bonds": "Al at 1.74, Sn at 2.08, Hf at 2.21 Å"}, {"atom": "O97", "spin": 0.11, "from_the_added_atom_angstrom": 2.3, "bonds": "Hf at 2.06, Hf at 2.06, Sn at 2.28 Å"}], "unpaired_electrons_tried_in_either_method": [1], "starts": {"HSE06": 1, "r²SCAN": 15}, "largest_force_ev_per_angstrom": 0.018, "relaxed_positions_of_atoms_that_moved_over_0.15_angstrom": {"Al10": [8.35, 6.91, 1.75], "Al21": [4.64, 0.9, 2.68], "O49": [5.62, 0.45, 3.98], "O50": [8.46, 7.22, 4.83], "O55": [6.96, 10.53, 6.25], "O56": [7.03, 7.69, 2.5], "O79": [4.18, 0.23, 6.51], "O97": [5.72, 8.15, 5.13], "O109": [8.74, 10.2, 2.83], "Sn112": [7.53, 9.03, 4.07]}}, {"charge": "−2", "unpaired_electrons": 0, "carriers": "on or beside the defect", "lowest_of_the_charges_tried_at_fermi_levels": "above 4.07 eV", "formation_energy_in_r2scan_ev": 12.85, "correction_included_in_hse06_ev": 0.69, "bonds_of_the_added_Sn": "O at 2.12, O at 2.15, O at 2.25, O at 2.26 Å", "unpaired_electrons_tried_in_either_method": [0, 2], "starts": {"HSE06": 1, "r²SCAN": 20}, "largest_force_ev_per_angstrom": 0.038, "relaxed_positions_of_atoms_that_moved_over_0.15_angstrom": {"Al4": [9.91, 5.99, 3.95], "Al7": [1.75, 6.07, 2.71], "Al8": [7.16, 6.2, 5.03], "Al9": [3.33, 3.48, 1.46], "Al10": [8.29, 6.78, 1.64], "Al13": [4.82, 5.22, 10.6], "Al14": [5.87, 6.11, 2.15], "Al15": [9.12, 0.09, 0.77], "Al21": [4.65, 0.9, 2.74], "Hf30": [5.36, 9.39, 6.58], "Hf32": [2.14, 2.57, 9.22], "Hf34": [1.42, 6.3, 10.2], "Hf35": [10.4, 0.57, 4.02], "Hf36": [8.24, 3.69, 0.52], "Hf37": [10.54, 8.27, 0.94], "O45": [0.24, 1.99, 9.93], "O47": [4.82, 4.66, 1.7], "O49": [5.42, 0.5, 4.21], "O50": [8.49, 7.36, 4.74], "O53": [1.3, 10.42, 4.66], "O55": [7.06, 10.54, 6.24], "O56": [6.99, 7.51, 2.46], "O59": [5.32, 0.69, 1.07], "O62": [10.3, 10.15, 0.09], "O64": [8.72, 7.58, 0.14], "O66": [0.3, 8.57, 9.81], "O67": [0.98, 6.87, 1.18], "O70": [8.55, 4.92, 4.49], "O72": [6.24, 1.99, 6.51], "O75": [7.62, 10.17, -0.04], "O79": [4.23, 0.16, 6.64], "O83": [3.58, 3.52, 10.45], "O89": [3.34, 8.69, 5.75], "O94": [7.52, 5.23, 1.59], "O96": [8.12, 1.61, 0.7], "O97": [5.84, 7.81, 5.21], "O100": [2.03, 4.73, 1.5], "O101": [9.52, 9.57, 4.84], "O103": [9.79, 6.94, 2.45], "O104": [5.83, 6.58, 0.24], "O105": [5.78, 5.56, 3.97], "O107": [1.2, 4.44, 9.57], "O109": [9.1, 9.44, 2.17], "Sn112": [7.64, 9.16, 3.68]}}]}